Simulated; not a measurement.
{"formula": "GdNiGa4", "space_group": "Cmcm", "property": "orbital make-up of the electronic states", "method": {"name": "r²SCAN, with Löwdin's projections of the states", "program": "our DFT code", "known_error": "In our tests on 61 crystals, our DFT code and VASP agreed within 0.05 eV on a centre and 1 point on a share nine times in ten, but another choice of orbitals often changes a share by 10 to 60% of itself, and typically moves a centre by 0.1 eV, or by 0.3 for an early metal's d and 0.7 for a metal's p."}, "notes": ["Our DFT code projects the states on free atoms' orbitals, made orthogonal by Löwdin's method, and our own script averages over energy, so counts and shares are approximate.", "A shell's centre is the mean energy of the middle 80% of its filled states, over all its element's atoms, and its marks are the means around their 10% and 90% points. Its count includes its share of the bonds, so a formally empty shell has one too.", "r²SCAN puts Gd's filled 4f states about 3 eV too high, and its empty ones too low.", "Energies are from the Fermi level, and states are counted down to −12 eV, or −17 for Gd 5d, Ga 4s and Ga 4p. A shell may have gaps between its marks, so its centre is a mean and needn't be a level. Weight in a distant band can pull a mark far out, and the centre too.", "Densities of states are of both spins, and are converged to about 5%, except beside narrow peaks and in dips. Those at the Fermi level are averaged over about 0.1 eV, so beside a steep edge they take in its tail.", "The rest of the states lies in shells that aren't named, such as most elements' outer s, or in no orbital, as between the atoms. Most metals' empty p shells aren't projected on, so their neighbours' counts and shares take in part of that weight.", "The d shell of Gd is wide enough to take in part of the neighbours' states, so its weight in the filled states and at the Fermi level can be too high.", "These states are calculated without spin–orbit coupling, which would split Gd 4f.", "The remaining notes are on the crystal's structure and ground state.", "r²SCAN can choose the wrong magnetic order in a metal."], "values": {"filled_shells": {"Gd 5d": {"electrons_per_atom": 2.4, "centre_eV": -2.91, "lower_mark_eV": -7.3, "upper_mark_eV": -0.6}, "Gd 4f": {"electrons_per_atom": 7.1, "centre_eV": -5.39, "lower_mark_eV": -5.5, "upper_mark_eV": -5.3}, "Ni 3d": {"electrons_per_atom": 8.9, "centre_eV": -2.41, "lower_mark_eV": -3.7, "upper_mark_eV": -1.3}, "Ga 4s": {"electrons_per_atom": 1.1, "centre_eV": -6.59, "lower_mark_eV": -10.0, "upper_mark_eV": -2.5}, "Ga 4p": {"electrons_per_atom": 2.1, "centre_eV": -3.7, "lower_mark_eV": -8.4, "upper_mark_eV": -0.9}}, "states_at_the_fermi_level_per_eV_per_atom": 0.31, "mean_states_per_eV_per_atom_in_ranges_from_the_fermi_level": {"−1.5 to 0 eV": 0.42, "−0.3 to 0 eV": 0.32, "0 to 0.3 eV": 0.28, "0 to 1.5 eV": 0.43}, "shares_at_the_fermi_level_percent": {"Ga 4p": 44, "Gd 5d": 22, "Ni 3d": 16, "Ga 4s": 10, "Gd 4f": 3, "the rest": 4}, "states_at_the_fermi_level_per_eV_per_atom_of_its_element": {"Gd 5d": 0.41, "Gd 4f": 0.057, "Ni 3d": 0.3, "Ga 4s": 0.048, "Ga 4p": 0.2}}, "structure": {"cell": {"a": 4.086, "b": 15.305, "c": 6.517}, "sites": [["Gd", "4c", 0, 0.383, 0.25], ["Ni", "4c", 0, 0.7237, 0.25], ["Ga", "4a", 0, 0, 0], ["Ga", "4c", 0, 0.5728, 0.25], ["Ga", "8f", 0, 0.1876, 0.0522]], "relaxed_in": "r²SCAN", "starting_structure": "a calculated one from the Open Quantum Materials Database"}, "ground_state": {"method": "r²SCAN", "program": "our DFT code", "energy_above_hull_meV_per_atom": 11, "magnetic_order": "antiferromagnetic"}, "notes_on_the_results": {"notes": ["Within 1.5 eV of the Fermi level the density of states, per eV and atom and averaged over about 0.1 eV, is highest (1.07) at the upper end of that range. Within 1.5 eV of the Fermi level it is lowest (0.26) at +0.25 eV."]}, "run_times": {"this_property": ["Our DFT code, r²SCAN single point with density of states (24 atoms, 162 k-points, 800-point k-mesh for the density of states, spin-polarised): 2.8 min on 16 vCPUs (AMD EPYC)."]}}